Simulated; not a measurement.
{"formula": "Ca12Al14O33", "space_group": "I-4", "property": "the optical frequencies, with the atoms that move in each", "method": {"name": "lattice dynamics at Γ, starting from the crystal as relaxed in r²SCAN+D4", "program": "our DFT code", "run_in": "r²SCAN+D4", "as_run": ["Our DFT code calculated the vibrations at Γ from displacements in r²SCAN+D4, for the relaxed crystal."], "in_general": "The harmonic frequencies at the zone centre of the primitive cell are calculated in the ground state's own method and magnetic order, for a metal or an insulator. They leave out the longitudinal shift, anharmonicity and the rest of the zone, so they can't show that a crystal is stable. Against 15 or more crystals' measurements, r²SCAN's and HSE06's highest frequency was typically 2 or 3% off, more if soft. Our DFT code gives the force constants, or VASP the forces on displaced atoms, from which our own scripts take them. The scripts impose the crystal's symmetry and the acoustic sum rule, and find the modes.", "caveats": ["The real crystal has an extra oxide ion in a sixth of its cages, at random. This is an ordered model of it."]}, "notes": ["Our DFT code calculated the vibrations at Γ from displacements in r²SCAN+D4, for the relaxed crystal."], "values": {"lowest_optical_vibration_at_Γ_in_cm⁻¹": 34, "highest_vibration_at_Γ_without_the_longitudinal_shift_in_cm⁻¹": 939}, "structure": {"cell": {"a": 11.974, "c": 11.877}, "sites": [["Ca", "4e", 0, 0, 0.321], ["Ca", "4f", 0, 0.5, 0.5146], ["Ca", "8g", 0.1111, 0.2469, 0.1225], ["Ca", "8g", 0.1354, 0.7545, 0.6232], ["Al", "2a", 0, 0, 0], ["Al", "2c", 0, 0.5, 0.25], ["Al", "8g", 0.0164, 0.7691, 0.8566], ["Al", "8g", 0.0182, 0.7304, 0.3924], ["Al", "8g", 0.126, 0.2504, 0.6257], ["O", "2b", 0, 0, 0.5], ["O", "8g", 0.0355, 0.1915, 0.7233], ["O", "8g", 0.0374, 0.3082, 0.5249], ["O", "8g", 0.0584, 0.5971, 0.341], ["O", "8g", 0.0596, 0.8931, 0.9209], ["O", "8g", 0.0677, 0.3183, 0.9364], ["O", "8g", 0.069, 0.1937, 0.3065], ["O", "8g", 0.1472, 0.7112, 0.8156], ["O", "8g", 0.1536, 0.7796, 0.4276]], "relaxed_in": "r²SCAN+D4", "starting_structure": "a calculated one from the Alexandria database"}, "notes_on_the_results": {"notes": ["Optical vibrations at Γ in cm⁻¹, each with the element that has the largest share of its kinetic energy: 34 (×2, 74% O), 71 (71% Ca), 73 (×2, 79% O), 100 (47% O), 122 (×2, 54% O), 136 (×2, 50% Ca), 137 (55% O), 142 (48% Ca), 147 (68% Ca), 153 (×2, 46% O), 156 (54% Ca), 157 (46% Ca), 159 (×2, 65% Ca), 160 (49% O), 163 (56% Ca), 170 (68% Ca), 171 (×2, 74% Ca), 177 (43% O), 179 (×2, 47% Ca), 182 (52% Ca), 183 (55% Ca), 186 (60% Ca), 188 (×2, 44% Ca), 188 (71% Ca), 191 (48% Ca), 195 (×2, 58% Ca), 208 (×2, 68% Ca), 210 (53% O), 210 (54% O), 216 (×2, 47% O), 222 (49% Ca), 226 (×2, 51% O), 236 (47% O), 239 (×2, 48% O), 240 (49% O), 242 (70% O), 248 (66% Ca), 252 (69% O), 254 (48% O), 256 (×2, 52% Ca), 265 (×2, 58% O), 265 (66% Ca), 267 (47% Ca), 269 (×2, 58% Ca), 273 (56% O), 273 (63% O), 276 (63% O), 277 (×2, 58% O), 282 (66% O), 285 (×2, 57% O), 289 (44% Ca), 297 (59% O), 297 (×2, 57% O), 301 (68% O), 308 (72% O), 311 (×2, 63% O), 314 (76% O), 319 (78% O), 322 (×2, 68% O), 328 (81% O), 339 (88% O), 343 (×2, 54% O), 347 (69% O), 351 (47% O), 353 (×2, 46% O), 356 (47% O), 363 (×2, 53% O), 365 (66% O), 380 (68% O), 386 (×2, 75% O), 392 (77% O), 392 (80% O), 402 (×2, 62% O), 407 (80% O), 413 (65% O), 414 (75% O), 416 (×2, 75% O), 419 (73% O), 422 (×2, 76% O), 427 (76% O), 438 (76% O), 444 (×2, 78% O), 445 (76% O), 446 (81% O), 451 (61% O), 459 (×2, 59% O), 511 (×2, 58% O), 519 (64% O), 523 (69% O), 524 (63% O), 547 (61% O), 565 (70% O), 578 (×2, 62% O), 579 (62% O), 583 (55% Al), 593 (×2, 51% Al), 600 (65% O), 612 (×2, 64% Al), 613 (57% Al), 625 (58% Al), 625 (×2, 68% Al), 636 (66% Al), 639 (71% Al), 648 (56% Al), 657 (×2, 63% Al), 777 (71% O), 787 (×2, 58% O), 789 (58% O), 820 (61% O), 822 (×2, 65% O), 827 (75% O), 832 (×2, 72% O), 833 (74% O), 845 (×2, 74% O), 852 (73% O), 860 (72% O), 860 (57% O), 862 (×2, 73% O), 863 (71% O), 885 (79% O), 892 (83% O), 893 (×2, 77% O), 894 (85% O), 900 (85% O), 906 (×2, 81% O), 923 (81% O), 925 (76% O), 936 (×2, 75% O), 939 (74% O). In a polar crystal these are the transverse frequencies.", "Each element's frequency in cm⁻¹, if one of its atoms moved in every primitive cell, all in step, with the other atoms held, as a root mean square over sites and directions: Ca 238, Al 552 and O 528. The root mean square of all the frequencies at Γ, with the three acoustic ones as zero, is 490 cm⁻¹."]}, "run_times": {"this_calculation": ["Our DFT code, r²SCAN+D4 finite-difference Γ-point phonons with their ground state (59 atoms, 3×3×3 k-mesh): 23 min on 16 vCPUs (AMD EPYC)."]}}